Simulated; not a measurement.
{"material": "amorphous Al₀.₉La₀.₁O₁.₅ on InGaAs₂", "family": "amorphous insulators on silicon, germanium and other cubic channels", "design": {"channel": "InGaAs2", "host": "Al", "guest": "La", "share": 0.1, "nitrogen": 0}, "what": "one periodic stack of amorphous Al₀.₉La₀.₁O₁.₅ and InGaAs₂(001), with two interfaces", "formula": "Al59Ga24In24La7As40O111", "method": "A stack is periodic, with two abrupt interfaces on InGaAs₂(001), and has no native oxide, interlayer, hydrogen or fixed charge. Both of the channel's faces end in Ga and In. The insulator has just enough extra anions to take the electrons of the faces' cut bonds. The channel is an unstrained, ordered cell of eight atoms, and not a random alloy. The insulator was melted and quenched between the faces by the learned potential PET-MAD, with every mass set to 25 u, under restraints that keep the channel whole, its back bonds free of anions, the anions apart and the film unpolarised. Then r²SCAN relaxed it for up to about eight steps at one k-point, with the channel's inner planes held, and lined up the two sides by the potentials at their atoms. The insulator's edges are medians over 6 cells of the glass alone, which PET-MAD quenched and r²SCAN relaxed. They are from PBE0 with 1/ε∞ of exact exchange, in one snapshot of PET-MAD's zero-point and 300 K vibrations. The channel's edges are HSE06's at r²SCAN's lattice, with the valence edge raised as spin–orbit coupling raises r²SCAN's. The code is our DFT code, but for the channel's lattice and spin–orbit shift and the glass's ε∞, which are VASP's.", "check_against_measurements": {"summary": "This method failed its check, against internal photoemission from one group on 12 channels and photoemission from seven groups on silicon. Between channels, a change in the insulator's conduction edge over the channel's valence edge was 0.68 eV off (root mean square), where 0.5 was allowed and predicting no change gives 0.70. A change of insulator was 0.69 eV off for electrons, against 0.64, and 0.87 for holes, against 0.92. Without silica, both were about twice as far off as predicting no change. Against internal photoemission, the conduction edges of insulators other than silica lay 0.5 eV too low on silicon, on average, and 0.5 eV too high on germanium. Barriers for holes were 0.7 eV too high on average, and Al₂O₃'s and HfO₂'s on silicon 0.9 to 2.3 eV too high. Nine of the alloy channels weren't compared, SiGe among them. The channel's gap, which the barrier for electrons subtracts, is unchecked, as are the density, the permittivity and the bonds.", "properties": {}}, "caveats": ["The potential feels no long-range field, and it sets where the ions near the interface end up, and so the interface's dipole. Melting eight pairs again in r²SCAN moved their mean barriers by up to 0.7 eV, and the standard errors leave that out.", "A stack has a gap if r²SCAN gives it over 0.3 eV at its one k-point. The others are averaged in, and the mean is unsound if they are the majority.", "By our own rule, a cell is partly crystallised if its cations' strongest Bragg peak is over half a perfect crystal's. Glassy ones have 0.15 to 0.4 of it, and some lie between.", "The hybrid's gaps of these glasses can miss those of real films by about 2 eV either way. Silica's is 9.9 eV against a measured 8.9 (Afanas'ev and Stesmans, 2000)."], "against_photoemission": "This very pair wasn't compared. In the check's Al₂O₃ on InGaAs₂, the insulator's conduction edge over the channel's valence edge is 0.27 eV below one group's measured value, and the barrier for holes is 1.33 eV above what follows from that group's gap of the insulator. This design may miss by another amount.", "this_stack": {"electron_barrier_ev": 3.05, "hole_barrier_ev": 3.494, "r2scan_gap_at_one_k_point_ev": 1.421}, "mean_of_all_stacks": {"electron_barrier_ev": 2.907, "hole_barrier_ev": 3.636, "percent_with_a_gap": 100.0}, "partly_crystallised": false, "strongest_bragg_peak_of_the_cations": 0.125, "mean_atom_of_the_channel_faces": {"bonds_to_insulator_anions": 2.062, "bonds_to_insulator_cations": 0.312, "bonds_along_the_face": 0.0, "share_with_under_four_bonds": 0.125}, "largest_force_left_ev_angstrom": 0.074, "quench_ps": 13.8, "structure_from_learned_potential": {"lattice_angstrom": [[11.782, 0.0, 0.0], [0.0, 11.782, 0.0], [0.0, 0.0, 32.652]], "sites_fractional": [["Ga", 0.0316, 0.0506, 0.4343], ["In", 0.2983, 0.2643, 0.4462], ["Ga", 0.0467, 0.5286, 0.4378], ["In", 0.3081, 0.8148, 0.4569], ["Ga", 0.5191, 0.0085, 0.4384], ["In", 0.703, 0.2288, 0.4596], ["Ga", 0.5016, 0.5179, 0.4506], ["In", 0.7539, 0.7443, 0.4471], ["As", 0.1321, 0.3683, 0.4053], ["As", 0.3966, 0.1276, 0.3972], ["As", 0.1261, 0.8792, 0.4108], ["As", 0.3848, 0.647, 0.4078], ["As", 0.6149, 0.3776, 0.4081], ["As", 0.8713, 0.1472, 0.4074], ["As", 0.6241, 0.8678, 0.4001], ["As", 0.8953, 0.6282, 0.4036], ["Ga", 0.0007, 0.2555, 0.3605], ["In", 0.2502, 0.9996, 0.3591], ["Ga", 0.0069, 0.7558, 0.3598], ["In", 0.2568, 0.5095, 0.3614], ["Ga", 0.5101, 0.2594, 0.3581], ["In", 0.7554, 0.0062, 0.3606], ["Ga", 0.5021, 0.7507, 0.3588], ["In", 0.7517, 0.4977, 0.362], ["As", 0.1151, 0.125, 0.3157], ["As", 0.385, 0.375, 0.3157], ["As", 0.1151, 0.625, 0.3157], ["As", 0.385, 0.875, 0.3157], ["As", 0.6151, 0.125, 0.3157], ["As", 0.885, 0.375, 0.3157], ["As", 0.6151, 0.625, 0.3157], ["As", 0.885, 0.875, 0.3157], ["Ga", 0.0, 0.0, 0.2706], ["In", 0.25, 0.25, 0.2706], ["Ga", 0.0, 0.5, 0.2706], ["In", 0.25, 0.75, 0.2706], ["Ga", 0.5, 0.0, 0.2706], ["In", 0.75, 0.25, 0.2706], ["Ga", 0.5, 0.5, 0.2706], ["In", 0.75, 0.75, 0.2706], ["As", 0.1151, 0.375, 0.2255], ["As", 0.385, 0.125, 0.2255], ["As", 0.1151, 0.875, 0.2255], ["As", 0.385, 0.625, 0.2255], ["As", 0.6151, 0.375, 0.2255], ["As", 0.885, 0.125, 0.2255], ["As", 0.6151, 0.875, 0.2255], ["As", 0.885, 0.625, 0.2255], ["Ga", 0.0, 0.25, 0.1804], ["In", 0.25, 0.0, 0.1804], ["Ga", 0.0, 0.75, 0.1804], ["In", 0.25, 0.5, 0.1804], ["Ga", 0.5, 0.25, 0.1804], ["In", 0.75, 0.0, 0.1804], ["Ga", 0.5, 0.75, 0.1804], ["In", 0.75, 0.5, 0.1804], ["As", 0.1151, 0.125, 0.1353], ["As", 0.385, 0.375, 0.1353], ["As", 0.1151, 0.625, 0.1353], ["As", 0.385, 0.875, 0.1353], ["As", 0.6151, 0.125, 0.1353], ["As", 0.885, 0.375, 0.1353], ["As", 0.6151, 0.625, 0.1353], ["As", 0.885, 0.875, 0.1353], ["Ga", 0.9986, 0.0024, 0.0928], ["In", 0.2577, 0.2477, 0.0874], ["Ga", 0.9991, 0.4985, 0.0912], ["In", 0.2557, 0.7475, 0.0893], ["Ga", 0.4988, 0.0016, 0.0898], ["In", 0.7524, 0.2498, 0.0882], ["Ga", 0.4983, 0.4976, 0.0889], ["In", 0.7447, 0.7556, 0.0933], ["As", 0.1132, 0.3748, 0.0453], ["As", 0.3926, 0.1211, 0.0376], ["As", 0.1221, 0.8881, 0.049], ["As", 0.385, 0.62, 0.0413], ["As", 0.6242, 0.387, 0.041], ["As", 0.8819, 0.1099, 0.0462], ["As", 0.621, 0.8825, 0.0481], ["As", 0.8785, 0.6307, 0.0506], ["Ga", 0.0044, 0.2307, 0.0058], ["In", 0.22, 0.0188, 0.9951], ["Ga", 0.9881, 0.7696, 0.0123], ["In", 0.2117, 0.5277, 0.0004], ["Ga", 0.5453, 0.2301, 0.0004], ["In", 0.7627, 0.9796, 0.9949], ["Ga", 0.507, 0.7593, 0.0044], ["In", 0.7308, 0.5516, 0.9988], ["Al", 0.1879, 0.4844, 0.5841], ["O", 0.6721, 0.9128, 0.9454], ["O", 0.3952, 0.5142, 0.8056], ["O", 0.2322, 0.8628, 0.7905], ["Al", 0.6079, 0.0752, 0.8388], ["Al", 0.1209, 0.6825, 0.9372], ["O", 0.905, 0.3011, 0.974], ["Al", 0.4393, 0.7612, 0.8651], ["Al", 0.7712, 0.6591, 0.585], ["O", 0.7347, 0.6781, 0.6863], ["O", 0.436, 0.7723, 0.8108], ["O", 0.5114, 0.1972, 0.6616], ["Al", 0.2682, 0.4337, 0.8072], ["O", 0.1262, 0.9514, 0.8625], ["Al", 0.0688, 0.2359, 0.5933], ["O", 0.1039, 0.1469, 0.9742], ["Al", 0.8835, 0.2916, 0.7945], ["O", 0.6905, 0.2764, 0.519], ["O", 0.9238, 0.207, 0.5834], ["Al", 0.8615, 0.0444, 0.6727], ["O", 0.9581, 0.912, 0.8081], ["O", 0.7295, 0.5986, 0.5393], ["O", 0.7759, 0.9194, 0.6775], ["O", 0.2965, 0.2849, 0.7981], ["Al", 0.483, 0.6401, 0.7855], ["Al", 0.7427, 0.8077, 0.7138], ["O", 0.7508, 0.7817, 0.8196], ["Al", 0.1165, 0.9407, 0.8096], ["O", 0.3654, 0.8815, 0.8829], ["La", 0.9307, 0.6231, 0.6915], ["La", 0.4993, 0.4029, 0.6261], ["O", 0.0612, 0.7972, 0.5229], ["Al", 0.7298, 0.4068, 0.8641], ["O", 0.5071, 0.1061, 0.5416], ["La", 0.6334, 0.9498, 0.533], ["Al", 0.3802, 0.0372, 0.5227], ["O", 0.5546, 0.5525, 0.7448], ["O", 0.9448, 0.0004, 0.6277], ["Al", 0.3487, 0.6592, 0.6365], ["Al", 0.2764, 0.4473, 0.6761], ["Al", 0.6928, 0.6817, 0.8564], ["Al", 0.5721, 0.2403, 0.5489], ["O", 0.4702, 0.3477, 0.5565], ["O", 0.0056, 0.3639, 0.8112], ["O", 0.0005, 0.9909, 0.5412], ["O", 0.4252, 0.9441, 0.4797], ["Al", 0.6578, 0.2079, 0.9265], ["O", 0.3803, 0.1827, 0.8799], ["O", 0.3839, 0.6258, 0.8764], ["O", 0.3022, 0.0645, 0.6396], ["O", 0.746, 0.3219, 0.9093], ["Al", 0.0527, 0.3427, 0.6591], ["Al", 0.4796, 0.5118, 0.8525], ["Al", 0.5066, 0.8412, 0.7221], ["Al", 0.0678, 0.3943, 0.7513], ["O", 0.4919, 0.6153, 0.6575], ["O", 0.905, 0.3643, 0.6614], ["Al", 0.057, 0.898, 0.6367], ["Al", 0.6351, 0.1531, 0.6378], ["Al", 0.391, 0.4304, 0.5217], ["Al", 0.3674, 0.1828, 0.6676], ["O", 0.4349, 0.7144, 0.7369], ["O", 0.7282, 0.0179, 0.8122], ["O", 0.4857, 0.543, 0.5094], ["Al", 0.8719, 0.3802, 0.9338], ["O", 0.6332, 0.622, 0.4615], ["O", 0.8882, 0.7563, 0.5692], ["Al", 0.0629, 0.3694, 0.8627], ["O", 0.1098, 0.1485, 0.465], ["O", 0.8618, 0.7738, 0.7421], ["O", 0.6255, 0.1066, 0.8898], ["Al", 0.3831, 0.1861, 0.8275], ["O", 0.9501, 0.4354, 0.8919], ["La", 0.4824, 0.9926, 0.9302], ["O", 0.6049, 0.3139, 0.756], ["O", 0.8235, 0.5191, 0.9463], ["Al", 0.6662, 0.8929, 0.6399], ["O", 0.6433, 0.2603, 0.5988], ["Al", 0.7982, 0.302, 0.6947], ["O", 0.1569, 0.8239, 0.9299], ["Al", 0.1288, 0.916, 0.5444], ["O", 0.2786, 0.5171, 0.6254], ["Al", 0.9943, 0.6782, 0.5946], ["Al", 0.5746, 0.4159, 0.7224], ["O", 0.6366, 0.8504, 0.7502], ["O", 0.7658, 0.1654, 0.6676], ["O", 0.804, 0.9745, 0.5591], ["O", 0.1946, 0.4558, 0.8558], ["O", 0.8916, 0.5779, 0.6102], ["O", 0.0891, 0.6638, 0.9893], ["O", 0.6636, 0.1394, 0.9755], ["Al", 0.2283, 0.9213, 0.899], ["O", 0.3237, 0.1711, 0.5], ["O", 0.9665, 0.5052, 0.7458], ["O", 0.9847, 0.6743, 0.811], ["O", 0.103, 0.2479, 0.8887], ["O", 0.6248, 0.6816, 0.9728], ["Al", 0.6135, 0.3091, 0.8065], ["O", 0.1203, 0.5982, 0.4766], ["O", 0.6351, 0.0676, 0.4686], ["O", 0.3296, 0.0729, 0.799], ["Al", 0.308, 0.9263, 0.6154], ["O", 0.0263, 0.7533, 0.6397], ["O", 0.432, 0.4335, 0.6992], ["Al", 0.2326, 0.1601, 0.765], ["O", 0.6758, 0.3871, 0.6832], ["La", 0.9528, 0.8751, 0.9057], ["Al", 0.6313, 0.6618, 0.6475], ["Al", 0.0572, 0.6031, 0.7732], ["Al", 0.903, 0.8657, 0.5325], ["O", 0.5857, 0.4025, 0.8482], ["O", 0.4314, 0.8551, 0.9709], ["O", 0.5226, 0.267, 0.9433], ["Al", 0.0038, 0.1354, 0.7537], ["O", 0.1325, 0.4178, 0.6945], ["O", 0.4061, 0.9314, 0.7406], ["O", 0.2839, 0.7448, 0.5155], ["O", 0.8729, 0.2915, 0.7411], ["O", 0.2795, 0.292, 0.9465], ["Al", 0.378, 0.9218, 0.7945], ["O", 0.1684, 0.4934, 0.7741], ["Al", 0.8735, 0.0306, 0.8277], ["O", 0.7605, 0.3137, 0.8228], ["Al", 0.654, 0.8887, 0.8015], ["Al", 0.4056, 0.7697, 0.549], ["O", 0.1619, 0.9091, 0.5966], ["O", 0.0821, 0.3854, 0.6055], ["Al", 0.3963, 0.2928, 0.9151], ["O", 0.2567, 0.4554, 0.5397], ["O", 0.5806, 0.7641, 0.8868], ["Al", 0.1823, 0.1327, 0.5106], ["O", 0.2181, 0.567, 0.9363], ["O", 0.2727, 0.1471, 0.7106], ["O", 0.4028, 0.4249, 0.8901], ["O", 0.3887, 0.9179, 0.5673], ["O", 0.083, 0.6938, 0.7317], ["La", 0.2341, 0.8034, 0.7191], ["O", 0.8056, 0.8491, 0.4926], ["O", 0.5432, 0.7666, 0.5269], ["O", 0.1099, 0.6122, 0.5692], ["O", 0.9032, 0.861, 0.9775], ["Al", 0.1754, 0.0903, 0.6727], ["O", 0.6745, 0.5454, 0.6148], ["O", 0.0932, 0.1988, 0.6471], ["Al", 0.1487, 0.673, 0.5202], ["La", 0.8059, 0.3946, 0.5948], ["O", 0.2962, 0.6019, 0.6914], ["O", 0.5764, 0.6152, 0.8292], ["O", 0.1512, 0.1825, 0.5573], ["O", 0.8758, 0.024, 0.8795], ["O", 0.572, 0.8296, 0.6746], ["O", 0.2293, 0.9896, 0.5171], ["O", 0.316, 0.3145, 0.6507], ["O", 0.9555, 0.078, 0.7096], ["O", 0.6334, 0.0177, 0.616], ["O", 0.9195, 0.1462, 0.7988], ["O", 0.7868, 0.723, 0.9023], ["O", 0.1047, 0.2493, 0.749], ["O", 0.3933, 0.3966, 0.468], ["O", 0.3198, 0.8071, 0.6484], ["Al", 0.6692, 0.7715, 0.9318], ["Al", 0.8796, 0.5891, 0.9012], ["Al", 0.1807, 0.1921, 0.9287], ["O", 0.5288, 0.9556, 0.822], ["Al", 0.8939, 0.7787, 0.7942], ["Al", 0.441, 0.5868, 0.7082], ["O", 0.5336, 0.1895, 0.8182], ["O", 0.0041, 0.6672, 0.9057], ["O", 0.6835, 0.7668, 0.6102], ["O", 0.2537, 0.0441, 0.9313], ["Al", 0.604, 0.6321, 0.515], ["O", 0.7721, 0.5483, 0.863], ["Al", 0.2865, 0.5194, 0.893], ["O", 0.132, 0.9503, 0.6785], ["O", 0.3932, 0.6717, 0.5863], ["O", 0.1197, 0.0551, 0.7739], ["Al", 0.9115, 0.0595, 0.578]]}, "structure_after_r2scan": {"lattice_angstrom": [[11.782, 0.0, 0.0], [0.0, 11.782, 0.0], [0.0, 0.0, 32.652]], "sites_fractional": [["Ga", 0.0245, 0.0441, 0.4346], ["In", 0.2878, 0.2517, 0.448], ["Ga", 0.0406, 0.5203, 0.4373], ["In", 0.299, 0.8076, 0.4585], ["Ga", 0.5144, 0.0, 0.4399], ["In", 0.6979, 0.2202, 0.4618], ["Ga", 0.4917, 0.507, 0.4514], ["In", 0.7447, 0.7316, 0.4477], ["As", 0.1274, 0.3611, 0.4054], ["As", 0.3943, 0.1224, 0.3985], ["As", 0.1211, 0.8742, 0.4112], ["As", 0.3789, 0.6417, 0.4089], ["As", 0.6113, 0.3707, 0.4093], ["As", 0.8665, 0.1444, 0.4076], ["As", 0.6199, 0.8612, 0.4008], ["As", 0.8918, 0.6245, 0.4035], ["Ga", 0.997, 0.2516, 0.3603], ["In", 0.2473, 0.9964, 0.3599], ["Ga", 0.0042, 0.7535, 0.36], ["In", 0.2529, 0.5055, 0.3622], ["Ga", 0.5067, 0.2553, 0.3589], ["In", 0.7512, 0.0014, 0.3612], ["Ga", 0.4967, 0.7454, 0.3593], ["In", 0.7473, 0.4933, 0.3625], ["As", 0.1151, 0.125, 0.3157], ["As", 0.385, 0.375, 0.3157], ["As", 0.1151, 0.625, 0.3157], ["As", 0.385, 0.875, 0.3157], ["As", 0.6151, 0.125, 0.3157], ["As", 0.885, 0.375, 0.3157], ["As", 0.6151, 0.625, 0.3157], ["As", 0.885, 0.875, 0.3157], ["Ga", 0.0, 0.0, 0.2706], ["In", 0.25, 0.25, 0.2706], ["Ga", 0.0, 0.5, 0.2706], ["In", 0.25, 0.75, 0.2706], ["Ga", 0.5, 0.0, 0.2706], ["In", 0.75, 0.25, 0.2706], ["Ga", 0.5, 0.5, 0.2706], ["In", 0.75, 0.75, 0.2706], ["As", 0.1151, 0.375, 0.2255], ["As", 0.385, 0.125, 0.2255], ["As", 0.1151, 0.875, 0.2255], ["As", 0.385, 0.625, 0.2255], ["As", 0.6151, 0.375, 0.2255], ["As", 0.885, 0.125, 0.2255], ["As", 0.6151, 0.875, 0.2255], ["As", 0.885, 0.625, 0.2255], ["Ga", 0.0, 0.25, 0.1804], ["In", 0.25, 0.0, 0.1804], ["Ga", 0.0, 0.75, 0.1804], ["In", 0.25, 0.5, 0.1804], ["Ga", 0.5, 0.25, 0.1804], ["In", 0.75, 0.0, 0.1804], ["Ga", 0.5, 0.75, 0.1804], ["In", 0.75, 0.5, 0.1804], ["As", 0.1151, 0.125, 0.1353], ["As", 0.385, 0.375, 0.1353], ["As", 0.1151, 0.625, 0.1353], ["As", 0.385, 0.875, 0.1353], ["As", 0.6151, 0.125, 0.1353], ["As", 0.885, 0.375, 0.1353], ["As", 0.6151, 0.625, 0.1353], ["As", 0.885, 0.875, 0.1353], ["Ga", 0.9997, 0.0007, 0.0926], ["In", 0.2548, 0.2499, 0.0873], ["Ga", 0.9979, 0.4977, 0.0909], ["In", 0.2535, 0.747, 0.0899], ["Ga", 0.4964, 0.0042, 0.0904], ["In", 0.7527, 0.2496, 0.088], ["Ga", 0.4971, 0.4977, 0.0889], ["In", 0.7445, 0.7552, 0.0936], ["As", 0.1053, 0.3686, 0.0452], ["As", 0.3879, 0.1194, 0.0395], ["As", 0.118, 0.8811, 0.0491], ["As", 0.3798, 0.6184, 0.0417], ["As", 0.6178, 0.3812, 0.0412], ["As", 0.8745, 0.1013, 0.0473], ["As", 0.6148, 0.8804, 0.0496], ["As", 0.8715, 0.6248, 0.0507], ["Ga", 0.0019, 0.2145, 0.0068], ["In", 0.2377, 0.9931, 0.9958], ["Ga", 0.9809, 0.7639, 0.013], ["In", 0.2059, 0.523, 0.0027], ["Ga", 0.5409, 0.2204, 0.0009], ["In", 0.752, 0.9718, 0.995], ["Ga", 0.4925, 0.7667, 0.006], ["In", 0.717, 0.5491, 0.0003], ["Al", 0.1785, 0.4635, 0.5838], ["O", 0.6533, 0.9026, 0.9465], ["O", 0.3824, 0.4958, 0.8072], ["O", 0.2172, 0.8451, 0.7918], ["Al", 0.6004, 0.0607, 0.8387], ["Al", 0.1101, 0.6697, 0.939], ["O", 0.9006, 0.2821, 0.9747], ["Al", 0.4276, 0.743, 0.8653], ["Al", 0.7598, 0.6366, 0.5862], ["O", 0.7219, 0.6557, 0.6885], ["O", 0.424, 0.7557, 0.8113], ["O", 0.4965, 0.174, 0.6637], ["Al", 0.2545, 0.415, 0.8097], ["O", 0.1143, 0.9377, 0.8633], ["Al", 0.0595, 0.2138, 0.5942], ["O", 0.1061, 0.1272, 0.9795], ["Al", 0.8747, 0.275, 0.7975], ["O", 0.6878, 0.259, 0.5226], ["O", 0.9135, 0.1861, 0.5849], ["Al", 0.8536, 0.0232, 0.6743], ["O", 0.9457, 0.8921, 0.8098], ["O", 0.7158, 0.5808, 0.5401], ["O", 0.7669, 0.8989, 0.6798], ["O", 0.2846, 0.2666, 0.8004], ["Al", 0.4711, 0.6212, 0.7865], ["Al", 0.7266, 0.787, 0.7156], ["O", 0.7377, 0.765, 0.8219], ["Al", 0.1026, 0.9259, 0.8103], ["O", 0.3514, 0.8614, 0.8839], ["La", 0.9161, 0.6045, 0.6934], ["La", 0.4895, 0.38, 0.6273], ["O", 0.049, 0.7798, 0.524], ["Al", 0.7187, 0.3904, 0.8652], ["O", 0.4987, 0.09, 0.5433], ["La", 0.625, 0.9338, 0.5336], ["Al", 0.3711, 0.0226, 0.5242], ["O", 0.5425, 0.5336, 0.7459], ["O", 0.9352, 0.9781, 0.6291], ["Al", 0.3379, 0.6409, 0.6369], ["Al", 0.2679, 0.4285, 0.6755], ["Al", 0.6808, 0.6645, 0.8584], ["Al", 0.5659, 0.2224, 0.5506], ["O", 0.4673, 0.333, 0.5569], ["O", 0.9879, 0.346, 0.819], ["O", 0.9879, 0.9724, 0.542], ["O", 0.4197, 0.9336, 0.4808], ["Al", 0.6523, 0.1946, 0.927], ["O", 0.3775, 0.1638, 0.8812], ["O", 0.3727, 0.6089, 0.8778], ["O", 0.285, 0.0436, 0.6421], ["O", 0.7393, 0.3091, 0.9107], ["Al", 0.0414, 0.3226, 0.6588], ["Al", 0.4674, 0.4942, 0.8539], ["Al", 0.493, 0.8222, 0.7235], ["Al", 0.0681, 0.3809, 0.7463], ["O", 0.4802, 0.5964, 0.6584], ["O", 0.8945, 0.3424, 0.6635], ["Al", 0.0465, 0.874, 0.6372], ["Al", 0.6221, 0.1309, 0.6407], ["Al", 0.3849, 0.4141, 0.5223], ["Al", 0.3511, 0.1613, 0.669], ["O", 0.4211, 0.6945, 0.7379], ["O", 0.7169, 0.9988, 0.8118], ["O", 0.4736, 0.5314, 0.5102], ["Al", 0.862, 0.3683, 0.9371], ["O", 0.6219, 0.6123, 0.4624], ["O", 0.8775, 0.7332, 0.5704], ["Al", 0.0508, 0.3539, 0.8677], ["O", 0.1018, 0.1411, 0.4661], ["O", 0.8461, 0.7542, 0.7442], ["O", 0.6194, 0.0957, 0.8895], ["Al", 0.3731, 0.1675, 0.8285], ["O", 0.9438, 0.4273, 0.8972], ["La", 0.4707, 0.982, 0.9249], ["O", 0.5956, 0.2974, 0.7572], ["O", 0.8103, 0.5064, 0.9494], ["Al", 0.6576, 0.8719, 0.6415], ["O", 0.6322, 0.2383, 0.6015], ["Al", 0.7877, 0.279, 0.6969], ["O", 0.1461, 0.8111, 0.9316], ["Al", 0.1177, 0.8997, 0.5445], ["O", 0.268, 0.4985, 0.6253], ["Al", 0.9837, 0.6544, 0.5951], ["Al", 0.5643, 0.3973, 0.7231], ["O", 0.6215, 0.8293, 0.7526], ["O", 0.7546, 0.1424, 0.6701], ["O", 0.7931, 0.9504, 0.5625], ["O", 0.1833, 0.4394, 0.8583], ["O", 0.8813, 0.5538, 0.6106], ["O", 0.0823, 0.6551, 0.9915], ["O", 0.6607, 0.1305, 0.9766], ["Al", 0.2159, 0.9069, 0.8997], ["O", 0.3146, 0.1563, 0.5019], ["O", 0.9554, 0.4794, 0.7467], ["O", 0.9642, 0.6507, 0.8135], ["O", 0.0941, 0.2355, 0.8949], ["O", 0.6083, 0.6801, 0.9753], ["Al", 0.6022, 0.293, 0.8077], ["O", 0.1151, 0.5849, 0.4769], ["O", 0.6302, 0.0596, 0.4701], ["O", 0.3165, 0.0543, 0.8008], ["Al", 0.2943, 0.9079, 0.617], ["O", 0.0161, 0.7291, 0.6405], ["O", 0.4217, 0.4142, 0.7001], ["Al", 0.218, 0.1425, 0.767], ["O", 0.666, 0.3646, 0.6844], ["La", 0.9424, 0.8619, 0.9068], ["Al", 0.6205, 0.6403, 0.6489], ["Al", 0.0389, 0.579, 0.7765], ["Al", 0.8924, 0.8448, 0.5343], ["O", 0.5737, 0.3854, 0.8497], ["O", 0.4046, 0.8708, 0.978], ["O", 0.5177, 0.2538, 0.944], ["Al", 0.9872, 0.1251, 0.7544], ["O", 0.1232, 0.3995, 0.6936], ["O", 0.3922, 0.9119, 0.7418], ["O", 0.2736, 0.7325, 0.5164], ["O", 0.8616, 0.2612, 0.7434], ["O", 0.2784, 0.2705, 0.9499], ["Al", 0.3623, 0.9037, 0.7953], ["O", 0.156, 0.4744, 0.7759], ["Al", 0.8609, 0.0116, 0.8284], ["O", 0.7478, 0.2966, 0.8241], ["Al", 0.6393, 0.8698, 0.8036], ["Al", 0.394, 0.7558, 0.5504], ["O", 0.15, 0.8886, 0.597], ["O", 0.0723, 0.3644, 0.6056], ["Al", 0.3896, 0.2755, 0.9164], ["O", 0.249, 0.4287, 0.5404], ["O", 0.5668, 0.7488, 0.8885], ["Al", 0.1735, 0.1162, 0.5114], ["O", 0.208, 0.5545, 0.938], ["O", 0.2557, 0.1283, 0.7125], ["O", 0.3913, 0.4085, 0.892], ["O", 0.3752, 0.9032, 0.5689], ["O", 0.0674, 0.6715, 0.7354], ["La", 0.2198, 0.7791, 0.7204], ["O", 0.7927, 0.8315, 0.495], ["O", 0.5318, 0.7534, 0.5286], ["O", 0.1005, 0.5915, 0.569], ["O", 0.8911, 0.8529, 0.9787], ["Al", 0.1551, 0.0679, 0.676], ["O", 0.6637, 0.5237, 0.6164], ["O", 0.0819, 0.1793, 0.6481], ["Al", 0.1394, 0.659, 0.5209], ["La", 0.7945, 0.3706, 0.5964], ["O", 0.2846, 0.581, 0.6919], ["O", 0.5634, 0.5991, 0.831], ["O", 0.1422, 0.1557, 0.5594], ["O", 0.8595, 0.0064, 0.8804], ["O", 0.5649, 0.8088, 0.6772], ["O", 0.2184, 0.9717, 0.5161], ["O", 0.3051, 0.2947, 0.6516], ["O", 0.9552, 0.0616, 0.7088], ["O", 0.6214, 0.9966, 0.6185], ["O", 0.9088, 0.128, 0.8011], ["O", 0.773, 0.7078, 0.9045], ["O", 0.0924, 0.2364, 0.7517], ["O", 0.3892, 0.3808, 0.4687], ["O", 0.3084, 0.7877, 0.6497], ["Al", 0.6567, 0.7615, 0.9327], ["Al", 0.8688, 0.5736, 0.9037], ["Al", 0.174, 0.1754, 0.9334], ["O", 0.5176, 0.9396, 0.8257], ["Al", 0.8794, 0.7594, 0.796], ["Al", 0.4291, 0.5675, 0.709], ["O", 0.5224, 0.1721, 0.8179], ["O", 0.9906, 0.6558, 0.909], ["O", 0.6749, 0.7448, 0.6125], ["O", 0.2469, 0.0285, 0.9315], ["Al", 0.5924, 0.6194, 0.5159], ["O", 0.7598, 0.532, 0.8657], ["Al", 0.2755, 0.5038, 0.895], ["O", 0.1196, 0.9242, 0.6796], ["O", 0.3807, 0.6559, 0.5868], ["O", 0.1039, 0.0411, 0.7753], ["Al", 0.9003, 0.0383, 0.5796]]}, "definitions": "The barrier for holes is the channel's valence edge less the insulator's, and that for electrons is the insulator's conduction edge less the channel's. By our own rule, the glass's valence edge passes over one filled level for every 20 anions, which in oxides usually puts it 0.2 to 0.7 eV under the highest, and with nitrogen can put it further. Its conduction edge passes over up to as many empty levels that are spread over fewer than ten atoms.", "run_times": ["r²SCAN and HSE06 on the channel's crystal in our DFT code (8 atoms): 279 s on 16 vCPUs (AMD EPYC).", "melt, quench and vibrations of the glass with PET-MAD, 6 runs (120 atoms): 2,777 to 2,895 s each on 4 vCPUs (AMD EPYC).", "r²SCAN relaxation of the glass in our DFT code, 6 runs (120 atoms): 106 to 367 s each on 16 vCPUs (AMD EPYC, Intel Xeon).", "levels of the glass in our DFT code, once with HSE06 and twice with dielectric-dependent PBE0, 6 runs (120 atoms): 172 to 497 s each on 16 vCPUs (AMD EPYC, Intel Xeon).", "melt and quench of the insulator on the channel with PET-MAD, 10 runs (265 atoms): 664 to 1,689 s each on 16 vCPUs (AMD EPYC, Intel Xeon).", "r²SCAN relaxation of the stack in our DFT code, 10 runs (265 atoms): 257 to 719 s each on 16 vCPUs (AMD EPYC, Intel Xeon)."]}